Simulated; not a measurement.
{"property": "capture of carriers at a defect's level", "host": "monoclinic HfO₂", "formula": "HfO2", "space_group": "P2_1/c", "defect": "an interstitial Ir", "symbol": "Ir_i", "level": "(+2/+1)", "series": ["Capture at the levels of Ir_i in monoclinic HfO₂", "Capture at the (+2/+1) level of Ir_i in monoclinic HfO₂, alone and with a neighbouring defect", "Capture at the (+2/+1) level of interstitials in monoclinic HfO₂", "Capture at the (+2/+1) level of interstitial Ir, in several hosts"], "method": "Every value is calculated by DFT, and not measured, in our plane-wave PAW DFT code. Each is under its method's name: the screened hybrid HSE06; DD-r²SCAN, which is r²SCAN with a share of 1/ε∞ = 0.22 of unscreened exact exchange; the middle-range hybrid HISS; or plain r²SCAN, whose gap is too narrow. The cell has 144 sites, on r²SCAN's lattice, with one mean-value k-point and smooth cutoffs centred on 510 eV (HSE06 and HISS) and 570 eV (DD-r²SCAN and r²SCAN). Each charge's start came from a search of many sites, shapes and spins in r²SCAN and HSE06. HSE06 relaxed those starts. To find two states that a downhill path joins, one charge's structure is then given the other charge and relaxed. Each method relaxed both states at those spins, and followed each along the line through the minima, with closed shells kept unpolarised. Lower electronic states were searched for at both minima's structures, and not at the other points. The points take a looser SCF tolerance than the default, which moved a test's energy by under 0.2 meV. Where the carrier leaves its orbital on the defect, the difference of the two curves is extended as a straight line. Levels have Kumagai and Oba's correction (Phys. Rev. B 89, 195205), and count from that method's own band edges. The ions beyond the cell are added, as a second vibration that a point charge displaces, to the relaxation energies, Huang–Rhys factors, light, barriers and cross-sections. Cross-sections follow Alkauskas, Yan and Van de Walle (Phys. Rev. B 90, 075202), on each method's anharmonic curves. All take HSE06's electron–phonon coupling with the bands within 26 meV of the edge, uncorrected for the cell's charge, and a point charge's Sommerfeld factor at HSE06's harmonic mean mass. That analysis is by our own code. There is no spin–orbit coupling, dispersion term, vibrational entropy or narrowing of the gap by vibrations.", "lab_check": {"result": "This kind missed most of the marks that were set before it was compared with measurements. Only its levels passed. The figures are HSE06's, mostly for Si, Ge and GaN, and no gate oxide or silicon nitride was checked.", "levels": "Passed in HSE06 and DD-r²SCAN, and missed in the other two. 55 of 57 were found, and missed by 0.13 eV on average (10% of the gap), and by up to 0.67. DD-r²SCAN's missed by 0.13, HISS's by 0.18 and r²SCAN's by 0.28. Differences within a host missed by 0.14 eV, which is 90% of their mean size, though those over 0.2 eV had the right sign in 93% of pairs. The only three in oxides (Ga₂O₃ and ZnO) were all about 0.4 eV too shallow (34 to 71% of their depth). HSE06's gaps of GaN and AlN are 8% too narrow, and the other hybrids' 5 to 16% too wide. Oxides' gaps may be further off.", "relaxation_energies": "Missed. 20 were too large by 0.17 eV on average (53% of the measured mean), as an offset and not a factor, and the other hybrids' were larger still. In GaN about 0.07 eV of that comes from how the measured ones are defined. Changes within a host were good to 28%, and those over 0.1 eV had the right sign in 96% of pairs. Ten phonon energies were 37% too low, largely as they leave out the ions beyond the cell.", "light": "Missed. All 16 energies were too low, by 0.45 eV on average (17%; DD-r²SCAN's missed by 12% and HISS's by 11%) and by up to 1.3 in ZnO, though changes over 0.2 eV within a host all had the right sign. Ten widths in GaN were within 11% on average, but their order was unreliable.", "cross_sections": "Missed badly. 30 of 44 got a value. The 16 that release under three times their relaxation energy were off by a median factor of 10, and by up to 10⁵. The other 14 were off by a median factor of about 6,000, and by up to 10¹⁰ or more, nearly all too low, as were all 7 at attractive centres.", "barriers": "Missed. The cross-sections' own had a value for only 11, which missed by 0.02 eV on average, or as much as their size. Of the 16 classical barriers on the curves, 8 were under 0.1 eV, and the rest were 0.12 to 2.3 eV. So a high barrier or a small cross-section here doesn't show that the real capture is slow."}, "known_error": "A random sample, of 69 levels of 25 defects, was repeated in HSE06 in a cell about twice as large, at one k-point. In gaps over 2 eV the levels moved by 0.3% of the gap on average, the relaxation energies by 1.5% of their mean and the barriers by 5% of theirs. In narrower gaps those were 1.3%, 7% and 27%, the last mostly in a few cases. Cross-sections typically moved under twofold, but at worst by over 10⁵ (in Ge). By the later, fuller set of those repeats, about one in nine distances between the minima, and one in seven Huang–Rhys factors, moved by 10% or more. Searching 26 crossings in all coordinates changed their barriers by about 20% of their mean, and lowered 5 by over 0.1 eV. In a small cell, VASP's HSE06 repeated 172 sums of the two relaxation energies to 0.3% of their mean in the wider gaps, and to 0.5% in the narrower. In one more it ended in another electronic state, and was 55% higher. A barrier that rests on an extended curve is rough. Searching 47 defects again, with three times the random moves, found a state that was over 0.1 eV lower at 5 of their 154 stable charges (3%), all in oxides.", "definitions": "Q is the mass-weighted distance along the straight line from the higher charge's minimum (x = 0) to the lower's (x = 1). A charge's relaxation energy is its energy at the other's structure above its own minimum. Its phonon energy is from the cell's curvature along Q about that minimum, and its Huang–Rhys factor counts the phonons in its relaxation. A barrier on the curves is the least classical energy at which the two states meet, with the carrier at its band's edge. Tunnelling or a crossing off the line can make a real activation energy far lower, and a repulsive centre's field adds to it. Marcus's is (released − λ)²/4λ, for the mean relaxation energy λ, where the two are within twofold. A capture is inverted if it releases more than the final charge's relaxation energy. Light's energies are vertical ones, between the level and that band's edge. They're given where they lie in the gap and both charges keep the carrier on the defect, and don't show that it glows. A width is at half height, for a Gaussian. It takes one vibration along the line for all those in the cell, and so is narrower than they would give wherever soft and stiff ones both take part. A cross-section is for direct capture by many phonons alone, into one final structure, and is the coefficient over √(3kT/m), with the density-of-states mass. It leaves out capture through excited or hydrogen-like states, other vibrations, Auger capture and light, so a real one can be far larger. The carrier is taken to be in its band, though many oxides trap holes by themselves. A host's atom between the sites, with an empty site beside it, has sometimes just swung aside by about 1 Å, with its bonds whole. A small v is a vacancy.", "notes_with_values_in_HSE06_unless_they_name_another_method": ["In this host HSE06 traps a hole with no defect, about 0.11 eV from its band's edge. So a defect binds one only by as much as its level is deeper than that."], "band_gap_eV": {"HSE06": 5.72, "DD-r²SCAN": 6.58, "HISS": 6.58, "r²SCAN": 4.59}, "level_above_valence_band_eV": {"HSE06": 2.33, "DD-r²SCAN": 2.85, "HISS": 3.01, "r²SCAN": 1.62}, "distance_between_the_minima_u½Å": {"HSE06": 2.55, "DD-r²SCAN": 2.54, "HISS": 2.51, "r²SCAN": 2.53}, "longest_move_of_an_atom_Å": {"HSE06": 0.16, "DD-r²SCAN": 0.16, "HISS": 0.16, "r²SCAN": 0.16}, "part_of_each_relaxation_energy_from_ions_beyond_the_cell_eV": 0.28, "states": [{"charge": 2, "net_spin_μB": 1, "structure_in_HSE06": "One Ir lies between the sites, with 4 O at 2.01 to 2.02 Å and 2 Hf at 2.58 Å.", "relaxation_energy_eV": {"HSE06": 0.92, "DD-r²SCAN": 0.94, "HISS": 0.97, "r²SCAN": 0.87}, "phonon_energy_meV": {"HSE06": 29, "DD-r²SCAN": 29, "HISS": 30, "r²SCAN": 28}, "Huang_Rhys_factor": {"HSE06": 26.0, "DD-r²SCAN": 26.0, "HISS": 26.0, "r²SCAN": 25.0}}, {"charge": 1, "net_spin_μB": 0, "structure_in_HSE06": "One Ir lies between the sites, with 4 O at 2.04 Å and 2 Hf at 2.54 Å.", "relaxation_energy_eV": {"HSE06": 0.99, "DD-r²SCAN": 1.01, "HISS": 1.04, "r²SCAN": 0.94}, "phonon_energy_meV": {"HSE06": 31, "DD-r²SCAN": 31, "HISS": 32, "r²SCAN": 30}, "Huang_Rhys_factor": {"HSE06": 27.0, "DD-r²SCAN": 27.0, "HISS": 27.0, "r²SCAN": 26.0}}], "electron_capture": {"reaction": "Ir_i(+2) + e⁻ → Ir_i(+1)", "centre": "attractive", "energy_released_eV": {"HSE06": 3.39, "DD-r²SCAN": 3.73, "HISS": 3.56, "r²SCAN": 2.96}, "Marcus's_barrier_eV": {"HSE06": 1.55, "DD-r²SCAN": 1.94, "HISS": 1.63, "r²SCAN": 1.17}, "emitted_light_eV": {"HSE06": 2.4, "DD-r²SCAN": 2.72, "HISS": 2.52, "r²SCAN": 2.02}, "its_width_at_0_K_eV": {"HSE06": 0.5, "DD-r²SCAN": 0.51, "HISS": 0.52, "r²SCAN": 0.49}, "absorbed_light_that_frees_the_carrier_eV": {"HSE06": 4.31, "DD-r²SCAN": 4.68, "HISS": 4.53, "r²SCAN": 3.83}, "doubts_on_the_cross_section": "In HSE06 the capture releases over three times its relaxation energy, where one vibration gives far too little, and other routes usually take over. The coupling along the line is very weak, as it is where symmetry forbids it, so other vibrations, or a band just past the edge, may carry the capture. An attractive centre often captures much faster through its hydrogen-like states.", "direct_multiphonon_cross_section_at_300_K_cm²": {"HSE06": "under 1e-24", "DD-r²SCAN": "under 1e-24", "HISS": "under 1e-24", "r²SCAN": "under 1e-24"}, "in_HSE06": {"coupling_eV_per_u½Å": 0.0, "coupling_taken_at": "Ir_i(+1)", "Sommerfeld_factor_at_300_K": 21.0}}, "hole_capture": {"reaction": "Ir_i(+1) + h⁺ → Ir_i(+2)", "centre": "repulsive", "energy_released_eV": {"HSE06": 2.33, "DD-r²SCAN": 2.85, "HISS": 3.01, "r²SCAN": 1.62}, "barrier_rests_on_an_extended_curve_in": "HSE06, DD-r²SCAN, HISS and r²SCAN", "Marcus's_barrier_eV": {"HSE06": 0.5, "DD-r²SCAN": 0.89, "HISS": 1.0, "r²SCAN": 0.14}, "emitted_light_eV": {"HSE06": 1.41, "DD-r²SCAN": 1.9, "HISS": 2.04, "r²SCAN": 0.75}, "its_width_at_0_K_eV": {"HSE06": 0.47, "DD-r²SCAN": 0.48, "HISS": 0.49, "r²SCAN": 0.46}, "absorbed_light_that_frees_the_carrier_eV": {"HSE06": 3.32, "DD-r²SCAN": 3.86, "HISS": 4.05, "r²SCAN": 2.56}, "doubts_on_the_cross_section": "With the coupling at Ir_i(+1) instead, HSE06 gives under 1e-24 cm².", "direct_multiphonon_cross_section_at_300_K_cm²": {"HSE06": 1.9e-22, "DD-r²SCAN": "under 1e-24", "HISS": "under 1e-24", "r²SCAN": 9e-19}, "in_HSE06": {"coupling_eV_per_u½Å": 0.038, "coupling_taken_at": "Ir_i(+2)", "Sommerfeld_factor_at_300_K": 0.0014, "coefficient_at_300_K_cm³_per_s": 1.3e-15, "cross_section_cm²": {"150 K": 3.4e-24, "450 K": 3.7e-21}, "its_activation_energy_near_300_K_eV": 0.18}}, "agreement_between_methods": {"the_level_lies": {"in the gap's lower half": "HSE06, DD-r²SCAN, HISS and r²SCAN"}, "the_lower_barrier_on_the_curves_is": {"the hole's": "HSE06, DD-r²SCAN, HISS and r²SCAN"}, "the_electron's_capture_is": {"inverted": "HSE06, DD-r²SCAN, HISS and r²SCAN"}, "the_hole's_capture_is": {"inverted": "HSE06, DD-r²SCAN, HISS and r²SCAN"}, "range_of_λ_among_the_hybrids_as_percent_of_its_mean": 5}, "atoms_in_HSE06": {"orbital_that_takes_the_carrier": "By Löwdin's projections at x = 0.5 and one k-point, which can make like atoms differ, it has 74% on Ir1 (mostly d), 6% on O5 (mostly p) and 6% on O6 (mostly p), and 1% on the half of the atoms that is furthest from the defect.", "bonds_and_near_distances_that_change_most_Å_from_+2_to_+1": ["O6–Hf6 2.189 → 2.078", "O5–Hf5 2.189 → 2.078", "O6–Hf3 2.260 → 2.216", "Hf2–Ir1 2.583 → 2.540", "O5–Hf4 2.260 → 2.216", "Hf1–Ir1 2.583 → 2.540"], "columns": "atom | place at x = 0, in Å from the defect's middle | move to x = 1, in Å | moments at x = 0 and 1, in μB | Bader charges likewise", "nearest_atoms": ["Ir1 | 0.00 0.00 0.00 | 0.00 0.00 0.00 | 0.75 0.00 | 0.89 0.44", "O1 | 0.52 -1.74 -0.87 | 0.02 -0.02 -0.01 | 0.01 0.00 | -1.27 -1.28", "O2 | -0.52 1.74 0.87 | -0.03 0.02 0.01 | 0.01 0.00 | -1.27 -1.28", "O3 | -0.05 -0.90 1.81 | -0.01 -0.01 0.01 | 0.00 0.00 | -1.28 -1.29", "O4 | 0.05 0.90 -1.81 | 0.01 0.01 -0.01 | 0.00 0.00 | -1.28 -1.29", "Hf1 | -1.92 0.22 1.71 | 0.01 -0.04 -0.05 | 0.01 0.00 | 2.69 2.68", "Hf2 | 1.92 -0.22 -1.71 | -0.01 0.04 0.05 | 0.01 0.00 | 2.69 2.68", "O5 | -2.32 -1.25 0.14 | -0.15 -0.05 0.03 | 0.08 0.00 | -1.38 -1.40", "O6 | 2.32 1.26 -0.14 | 0.15 0.05 -0.03 | 0.08 0.00 | -1.38 -1.40", "Hf3 | 3.45 0.21 1.50 | 0.02 0.02 -0.02 | 0.00 0.00 | 2.78 2.77", "Hf4 | -3.45 -0.21 -1.51 | -0.02 -0.02 0.02 | 0.00 0.00 | 2.78 2.78", "Hf5 | -3.93 -2.40 1.09 | -0.04 -0.02 0.01 | 0.01 0.00 | 2.77 2.77", "Hf6 | 3.93 2.40 -1.09 | 0.04 0.02 -0.01 | 0.01 0.00 | 2.77 2.77"]}, "curves_in_HSE06": {"columns": "x | Q in u½Å | the cell's energy in eV above its own minimum, of Ir_i(+2) | of Ir_i(+1). Brackets mark a point that the curve leaves out, as one charge's electrons are changing their state there or before it, and a dash one that wasn't obtained.", "points": ["-2.03 | -5.17 | 2.600 | (6.016)", "-1.49 | -3.80 | 1.401 | 4.197", "-0.97 | -2.49 | 0.600 | 2.689", "-0.47 | -1.20 | 0.139 | 1.509", "0.00 | 0.00 | 0.000 | 0.706", "0.25 | 0.64 | 0.040 | 0.400", "0.50 | 1.28 | 0.159 | 0.179", "0.75 | 1.91 | 0.358 | 0.045", "1.00 | 2.55 | 0.635 | 0.000", "1.44 | 3.68 | (1.240) | 0.143", "1.90 | 4.85 | – | 0.606", "2.36 | 6.03 | – | 1.407", "2.84 | 7.25 | – | 2.609"]}, "host_crystal": {"primitive_cell_Å": ["5.1136 0.0000 -0.0068", "0.0000 5.1816 0.0000", "-0.8647 0.0000 5.2237"], "supercell_matrix": [[-1, 2, -1], [1, 2, 1], [2, -1, -1]], "nearest_image_Å": 12.4, "means_over_directions_in_r²SCAN": {"optical_permittivity": 4.55, "static_permittivity": 17.6, "mean_longitudinal_optical_phonon_meV": 83}, "masses_of_one_band_and_valley_in_HSE06": {"electron": {"density_of_states": 1.6, "harmonic_mean": 1.3}, "hole": {"density_of_states": 3.1, "harmonic_mean": 2.7}}}, "run_times": ["HSE06 relaxation and search for lower electronic states in our DFT code, 3 runs (145 atoms): 36 to 52 s each on one H200.", "HSE06 in our DFT code: both charges' relaxations, the points of both curves, and the searches for lower electronic states (145 atoms): 265 s on one H200.", "HSE06 relaxation of the perfect supercell, and band edges in the primitive cell, in our DFT code (144 atoms): 19 s on one H200.", "HSE06 electron–phonon couplings with the band edges in our DFT code (145 atoms): 166 s on one H200.", "DD-r²SCAN in our DFT code: both charges' relaxations, the points of both curves, and the searches for lower electronic states (145 atoms): 379 s on one H200.", "DD-r²SCAN relaxation of the perfect supercell, and band edges in the primitive cell, in our DFT code (144 atoms): 26 s on one H200.", "HISS in our DFT code: both charges' relaxations, the points of both curves, and the searches for lower electronic states (145 atoms): 347 s on one H200.", "HISS relaxation of the perfect supercell, and band edges in the primitive cell, in our DFT code (144 atoms): 49 s on one H200.", "r²SCAN in our DFT code: both charges' relaxations, the points of both curves, and the searches for lower electronic states (145 atoms): 2,229 s on 32 vCPUs (Intel Xeon).", "r²SCAN relaxation of the perfect supercell, and band edges in the primitive cell, in our DFT code (144 atoms): 21 s on 32 vCPUs (AMD EPYC)."]}